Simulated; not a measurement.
{"formula": "HfNbSnB", "space_group": "P-3m1", "property": "plasma frequency and Fermi velocity", "method": {"name": "r²SCAN", "program": "The DFT code and BoltzTraP2 26.3.1", "known_error": "In our tests on 28 metals, its plasma frequencies missed the measured ones by 13% in the median and were mostly too high, most of all in the magnets Fe and FeSn, at 1.7 and 2.6 times the measured."}, "notes": ["BoltzTraP2 interpolated the bands from 1057 irreducible k-points. The sums over the Fermi surface are at 300 K, without spin–orbit coupling. The plasma frequency is Drude's, unscreened. All electrons are taken to have one mean free path λ, which isn't calculated. Correlations that make electrons heavier are left out.", "The remaining notes are on the crystal's structure and ground state.", "r²SCAN puts grey tin, the reference for Sn, about 0.1 eV per atom too far below white tin, the metal (against the real difference in Mehl et al., arXiv:2010.07168). So a metal's formation energy can be about 0.1 eV too high for each Sn atom, as our fit to measured intermetallics also finds, with a wide scatter. That changes its energy above the hull only where elemental Sn is a competing phase."], "values": {"plasma_frequency_eV": 3.46, "rms_fermi_velocity_1e5_m_per_s": 4.17, "resistivity_times_mean_free_path_1e-16_ohm_m2": 20.9, "lowest_plasma_frequency_eV": 3.3, "highest_plasma_frequency_eV": 3.54, "resistivity_times_mean_free_path_along_best_axis_1e-16_ohm_m2": 19.2, "resistivity_times_mean_free_path_along_worst_axis_1e-16_ohm_m2": 25.6}, "structure": {"cell": {"a": 3.361, "c": 14.295}, "sites": [["Hf", "2d", "1/3", "2/3", 0.089], ["Nb", "2d", "1/3", "2/3", 0.4163], ["Sn", "2d", "1/3", "2/3", 0.7428], ["B", "1a", 0, 0, 0], ["B", "1b", 0, 0, 0.5]], "relaxed_in": "r²SCAN", "starting_structure": "a calculated one from the Open Quantum Materials Database"}, "ground_state": {"method": "r²SCAN", "program": "dft", "energy_above_hull_meV_per_atom": 79, "magnetic_order": "none"}, "notes_on_the_results": {"notes": ["The plasma frequency is 3.54 eV in the ab plane and 3.30 along c, with a root mean square of 3.46. On their own k-mesh, these sums have 0.46 states per eV and atom at the Fermi level.", "The resistivity times λ is 19.2 × 10⁻¹⁶ Ω m² in the ab plane and 25.6 along c, with a harmonic mean of 20.9."]}, "run_times": {"this_property": ["r²SCAN single point with band energies (8 atoms, 432 k-points, bands at 88 k-points): 20 s on 4 vCPUs (AMD EPYC).", "r²SCAN single point with band energies, 6 runs (8 atoms, 432 k-points): from 9 s (bands at 176 k-points) to 20 s (bands at 1,057 k-points) on 16 vCPUs (AMD EPYC), summing to 82 s.", "BoltzTraP2, band interpolation and Boltzmann transport, 4 runs (8 atoms, 6 bands): from 6 s (88 irreducible k-points) to 11 s (1,057 irreducible k-points) on 4 vCPUs (AMD EPYC), summing to 33 s.", "Together these used 25 vCPU-minutes."]}}